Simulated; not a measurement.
{"formula": "LuBiO4", "space_group": "C2/c", "property": "electric field gradients and quadrupole couplings", "method": {"name": "r²SCAN", "program": "dft", "known_error": "In our tests on 74 crystals, 83 quadrupole couplings of various elements lay typically 10% from the measured ones, and within 25% four times in five, though small ones can be far off."}, "notes": ["The gradients are for atoms at rest. Vzz is the tensor's principal value of largest size. A coupling is the size of eQVzz/h, for the isotope's tabulated quadrupole moment Q (Stone, IAEA, INDC(NDS)-0833, 2021, and for Bi arXiv:2503.19488). A site's number counts its element's sites in the structure's order. The gradients are calculated with harder PAW data than usual, which can change the gradients at elements other than Bi by about a tenth.", "Spin–orbit coupling is left out, which can move the gradients at and beside Lu and Bi. In our tests it moved some heavy elements' by next to nothing, and Bi's in Bi₂Se₃ by over half.", "The remaining notes are on the crystal's structure and ground state.", "The ground state's two gaps alone don't show whether spin–orbit coupling has inverted the bands."], "structure": {"cell": {"a": 7.169, "b": 10.979, "c": 5.201, "beta": 131.8}, "sites": [["Lu", "4e", 0, 0.134, 0.25], ["Bi", "4e", 0, 0.6065, 0.25], ["O", "8f", 0.1824, 0.2807, 0.672], ["O", "8f", 0.248, 0.0279, 0.761]], "relaxed_in": "r²SCAN", "starting_structure": "a calculated one from the Open Quantum Materials Database"}, "values": {"sites": {"Lu": {"Vzz_1e21_V_per_m2": -8.89, "asymmetry": 0.05, "isotope": "175Lu", "quadrupole_coupling_size_MHz": 750, "highest_NQR_line_MHz": 161}, "Bi": {"Vzz_1e21_V_per_m2": -20.0, "asymmetry": 0.22, "Vzz_axis": "at 44° to its shortest bond (to O)", "isotope": "209Bi", "quadrupole_coupling_size_MHz": 204, "highest_NQR_line_MHz": 33.9}, "O1": {"Vzz_1e21_V_per_m2": 13.0, "asymmetry": 0.11, "isotope": "17O", "quadrupole_coupling_size_MHz": 8.06, "highest_NQR_line_MHz": 2.41}, "O2": {"Vzz_1e21_V_per_m2": 9.29, "asymmetry": 0.64, "isotope": "17O", "quadrupole_coupling_size_MHz": 5.75, "highest_NQR_line_MHz": 1.61}}}, "ground_state": {"method": "r²SCAN", "program": "dft", "energy_above_hull_meV_per_atom": 0, "magnetic_order": "none"}, "notes_on_the_results": {"notes": ["By Löwdin's projections, Bi's p orbital along the axis of Vzz holds 0.57 electrons, and the two across it 0.55 each on average. These counts move charge from anions to cations, so they compare only between sites with like neighbours, and to about 0.03 electron. In our tests an imbalance of under 0.2 electron followed the gradient poorly.", "The remaining notes are on the crystal's structure and ground state.", "At its size, the gap in r²SCAN is typically 20 to 40% too narrow, by our tests, and can be under half the real one."]}, "run_times": {"this_property": ["r²SCAN single point with electric field gradients (12 atoms, 245 k-points, 800 eV cutoff): 32 s on 4 vCPUs (AMD EPYC).", "r²SCAN single point (12 atoms, 245 k-points): 20 s on 4 vCPUs (AMD EPYC).", "Together these used 3.5 vCPU-minutes."]}}